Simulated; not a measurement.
{"formula": "C", "space_group": "R-3m", "property": "one free layer's structure and bands, and the energy to peel it off the crystal", "method": {"name": "r²SCAN+rVV10", "program": "dft", "known_error": "In our tests its exfoliation energies lay within the wide scatter of measurements for three crystals and 35% under the one measurement for a fourth, and of gapless layers only graphene has been compared, whose work function it put 0.3 eV too low."}, "notes": ["The layer's values leave out spin–orbit coupling.", "The shortest contact between the crystal's layers is C–C.", "The layer was relaxed with about 14 Å of vacuum between its images, keeping its symmetry, and wasn't tested for distortions or unstable vibrations. Its cell is converged to about 0.3% by its stress, with any steps made between relaxations in fixed cells.", "The space group and the ground state are the bulk crystal's, as are the sizes of the errors in the later notes, though their warnings about the method hold for the layer too."], "caution": "Some of these results are doubtful; see the notes after them.", "values": {"exfoliation_energy_meV_per_Å2": 20.1, "exfoliation_energy_meV_per_atom": 52, "exfoliation_energy_from_a_better_stacking_meV_per_Å2": 22.4, "layer_band_gap_eV": 0.0, "layer_work_function_eV": 4.26, "layer_magnetic_order": "none", "layer_thickness_between_outermost_nuclei_Å": 0.0, "layer_strain_when_freed_percent": 0.0, "layer_spacing_in_the_crystal_Å": 3.44, "shortest_contact_between_layers_Å": 3.34}, "structure": {"free_layer": {"layer_group_in_its_standard_setting": "p6/mmm", "cell": {"a": 2.455, "b": 2.455, "gamma": 120.0}, "columns": ["element", "x", "y", "height_Å"], "atoms": [["C", 0.3333, 0.6667, 0.0], ["C", 0.6667, 0.3333, 0.0]], "relaxed_in": "r²SCAN+rVV10"}, "bulk_crystal": {"cell": {"a": 2.455, "c": 20.623}, "sites": [["C", "6c", 0, 0, 0.0811], ["C", "6c", 0, 0, 0.2523]], "relaxed_in": "r²SCAN+rVV10", "starting_structure": "a calculated one from the Materials Project"}}, "ground_state": {"method": "r²SCAN+rVV10", "program": "dft", "energy_above_hull_meV_per_atom": 6, "magnetic_order": "none"}, "notes_on_the_results": {"notes": ["By an estimate from runs of rigid layers, the crystal would gain 2.3 meV/Å² by sliding its layers to another stacking.", "The layer's bands touch or nearly do, so in this method any gap is under 0.05 eV.", "The remaining notes are on the crystal's structure and ground state.", "The crystal's relaxation moved far from the starting structure.", "Another structure of this formula, a measured one (COD 1200018) in space group R-3m too but with its atoms arranged differently, lies 6 meV per atom below the crystal.", "The ground state's bands, in r²SCAN+rVV10, touch or overlap only slightly, and that functional can close a real gap."]}, "run_times": {"this_property": ["r²SCAN+rVV10 single point, 7 runs: from 2 s (2 atoms, 169 k-points, cell with vacuum) to 12 s (4 atoms, 4,840 k-points) on 4 vCPUs (AMD EPYC), summing to 40 s.", "r²SCAN+rVV10 single point, 11 runs (4 atoms, 4,840 k-points): 3 to 12 s each on 16 vCPUs (AMD EPYC), summing to 87 s.", "r²SCAN+rVV10 relaxation in a fixed cell, 2 runs (2 atoms, 484 k-points, cell with vacuum, 1 step): 3 s each on 4 vCPUs (AMD EPYC).", "r²SCAN+rVV10 single point with band energies, 3 runs (2 atoms, 169 k-points, cell with vacuum): from 2 s (bands at 6 k-points) to 7 s (bands at 828 k-points) on 4 vCPUs (AMD EPYC), summing to 12 s.", "Together these used 27 vCPU-minutes."]}}